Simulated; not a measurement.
{"formula": "BaPtCuGa", "space_group": "R3m", "property": "optical response and colour of a metal", "method": {"name": "r²SCAN", "program": "dft", "known_error": "In our tests on 21 metals, its reflectance near 633 nm missed the measured one by 4 percentage points in the median, but by 19 to 28 in copper, TiN and AuAl₂, and in an earlier test by 38 in VN."}, "notes": ["The spectrum is that of independent particles, without local fields or spin–orbit coupling. The free electrons' damping isn't calculated, but taken as 0.1 eV. The transitions between bands are smeared by 0.1 eV, and their lifetimes, which would smooth peaks and dips, are left out.", "A reflectance is a flat surface's at normal incidence, and the colour is that of its mirror reflection in daylight. They and ε are means over polarisations. The film is free-standing and has that mean ε, and the sunlight is AM1.5G. The sphere is far smaller than the wavelength, and a value for a range is a mean over photon energy.", "r²SCAN puts the filled d bands of Cu too high, so any transitions from them begin too low, in a true metal by some tenths of an eV.", "The lowest plasmon is taken as the first energy at which ε₁ rises through zero with an ε₂ under 2, or under 5 if that zero is sharp. The strongest peak of energy loss can lie far higher. Over 8 eV ε₁ often grazes zero, so the plasmon can be many eV wide, and another zero could have counted. Its energy hasn't been tested against measurement."], "structure": {"cell": {"a": 4.377, "c": 16.879}, "sites": [["Ba", "3a", 0, 0, 0], ["Pt", "3a", 0, 0, 0.1921], ["Cu", "3a", 0, 0, 0.8145], ["Ga", "3a", 0, 0, 0.5096]], "relaxed_in": "r²SCAN", "starting_structure": "a calculated one from the Alexandria database"}, "values": {"unscreened_plasma_energy_of_free_electrons_eV": 5.0, "least_unscreened_plasma_energy_over_polarisations_eV": 2.42, "polarisation_of_plasmon_and_onset": "across c", "lowest_plasmon_eV": 9.97, "interband_onset_eV": null, "reflectance_percent": {"450 nm": 46, "550 nm": 50, "633 nm": 57, "650 nm": 58}, "permittivity_at_633_nm": {"ε1": -5.9, "ε2": 8.9}, "interband_ε2": {"0.5 eV": 38, "0.75 eV": 25, "1 eV": 21, "1.25 eV": 18, "1.5 eV": 12, "2 eV": 8.2, "3 eV": 5.0, "5 eV": 4.4}, "plasmonic_quality_−ε1/ε2_at_633_nm": 0.66, "colour_CIELAB": {"L*": 77, "a*": 2, "b*": 6, "C*": 7}, "sunlight_absorbed_by_an_opaque_piece_percent": 41, "daylight_through_a_10_nm_film_percent": 47, "width_of_hyperbolic_range_eV": 0.0, "absorption_of_a_small_sphere_in_water_um2_per_um3": {"400 to 700 nm": 30, "700 to 1350 nm": 5.9}, "mean_interband_ε2_from_800_to_2500_nm": 21}, "ground_state": {"method": "r²SCAN", "program": "dft", "energy_above_hull_meV_per_atom": 82, "magnetic_order": "none"}, "notes_on_the_results": {"notes": ["The free electrons' plasma energy is 5.00 eV (5.9 across c and 2.4 along c). The plasmon is given for light polarised across c, where the crystal conducts best. That polarisation's ε₁ first rises through zero at 3.52 eV, but with an ε₂ of 4.1 that is too damped to count as a plasmon. With such a loss a zero counts only if its width is under a fifth of its energy, and this one's width is 0.93 eV. The lowest zero that is sharp, or has little loss, is the plasmon at 9.97 eV.", "Up to 8 eV, the mean ε₂ of the transitions between bands has a local peak of 7.8 at 4.5 eV. For light polarised across c, the ε₂ of the transitions between bands is already over 1 at 0.3 eV, the lowest energy that is looked at, so no onset is given. A clear window, in which it stays under 1 just above the plasmon, is looked for only where the plasmon lies under 5 eV.", "At 633 nm, by axis, ε is −10 + 9.2i across c and 2.3 + 8.3i along c. Depending on the polarisation, it reflects 69% across c and 35% along c, a contrast of 34 points.", "Between 0.5 and 5 eV, a small sphere of it in water absorbs with its most prominent peak at 3.36 eV, where its cross-section for each volume is 51 μm² per μm³ and ε is −1.4 + 4.4i for the polarisation that absorbs most. By 5 eV that cross-section has risen further, to 107. The sphere's plasmon needs ε₁ near −3.5 and a small ε₂.", "From 0.63 eV to 3.52 eV, ε₁ is negative for one polarisation and positive for another, and that is the widest of several such stretches. But to count as hyperbolic it has to be larger in size than ε₂ in both, and no such range is 0.05 eV wide. Within that stretch it comes nearest at 0.88 eV, where ε is −45 + 33i across c and 9.7 + 13i along c."]}, "run_times": {"this_property": ["r²SCAN single point with independent-particle optics (4 atoms, 700 k-points, 175-point k-mesh for the optics, 68 bands, k·p interpolation between the k-points): 39 s on 4 vCPUs (AMD EPYC)."]}}